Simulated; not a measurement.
{"formula": "CaSc4S6", "space_group": "Cmcm", "property": "plasma frequency and Fermi velocity", "method": {"name": "r²SCAN", "program": "The DFT code and BoltzTraP2 26.3.1", "known_error": "In our tests on 28 metals, its plasma frequencies missed the measured ones by 13% in the median and were mostly too high, most of all in the magnets Fe and FeSn, at 1.7 and 2.6 times the measured."}, "notes": ["BoltzTraP2 interpolated the bands from 627 irreducible k-points. The sums over the Fermi surface are at 300 K, without spin–orbit coupling. The plasma frequency is Drude's, unscreened. All electrons are taken to have one mean free path λ, which isn't calculated. Correlations that make electrons heavier are left out."], "structure": {"cell": {"a": 3.705, "b": 12.192, "c": 19.153}, "sites": [["Ca", "4c", 0, 0.1561, 0.25], ["Sc", "8f", 0, 0.0946, 0.629], ["Sc", "8f", 0, 0.3631, 0.5407], ["S", "4a", 0, 0, 0], ["S", "4c", 0, 0.8242, 0.25], ["S", "8f", 0, 0.2715, 0.0836], ["S", "8f", 0, 0.4569, 0.6597]], "relaxed_in": "r²SCAN", "starting_structure": "a calculated one from the Alexandria database"}, "values": {"plasma_frequency_eV": 2.69, "rms_fermi_velocity_1e5_m_per_s": 3.76, "resistivity_times_mean_free_path_1e-16_ohm_m2": 27.6, "lowest_plasma_frequency_eV": 0.66, "highest_plasma_frequency_eV": 3.53, "resistivity_times_mean_free_path_along_best_axis_1e-16_ohm_m2": 16.9, "resistivity_times_mean_free_path_along_worst_axis_1e-16_ohm_m2": 276}, "ground_state": {"method": "r²SCAN", "program": "dft", "energy_above_hull_meV_per_atom": 36, "magnetic_order": "none"}, "notes_on_the_results": {"notes": ["The plasma frequency is 3.53 eV along a, 2.96 along b and 0.66 along c, with a root mean square of 2.69. On their own k-mesh, these sums have 0.38 states per eV and atom at the Fermi level.", "The resistivity times λ is 16.9 × 10⁻¹⁶ Ω m² along a, 21.8 along b and 276 along c, with a harmonic mean of 27.6."]}, "run_times": {"this_property": ["r²SCAN single point with band energies, 7 runs (22 atoms, 96 k-points): from 15 s (bands at 54 k-points) to 59 s (bands at 627 k-points) on 16 vCPUs (AMD EPYC), summing to 4.0 min.", "BoltzTraP2, band interpolation and Boltzmann transport, 4 runs (22 atoms, 6 bands): from 3 s (54 irreducible k-points) to 5 s (627 irreducible k-points) on 4 vCPUs (AMD EPYC), summing to 14 s.", "Together these used 64 vCPU-minutes."]}}